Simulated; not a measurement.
{"material": "amorphous Sr₀.₉Hf₀.₁O₁.₁ on Si", "family": "amorphous insulators on silicon, germanium and other cubic channels", "design": {"channel": "Si", "host": "Sr", "guest": "Hf", "share": 0.1, "nitrogen": 0}, "what": "one periodic stack of partly crystallised Sr₀.₉Hf₀.₁O₁.₁ and Si(001), with two interfaces", "formula": "Hf5Sr47O73Si88", "method": "A stack is periodic, with two abrupt interfaces on Si(001), and has no native oxide, interlayer, hydrogen or fixed charge. The insulator has just enough extra anions to take the electrons of the faces' cut bonds. The insulator was melted and quenched between the faces by the learned potential PET-MAD, with every mass set to 25 u, under restraints that keep the channel whole, its back bonds free of anions, the anions apart and the film unpolarised. Then r²SCAN relaxed it for up to about eight steps at one k-point, with the channel's inner planes held, and lined up the two sides by the potentials at their atoms. The insulator's edges are medians over 6 cells of the glass alone, which PET-MAD quenched and r²SCAN relaxed. They are from PBE0 with 1/ε∞ of exact exchange, in one snapshot of PET-MAD's zero-point and 300 K vibrations. The channel's edges are HSE06's at r²SCAN's lattice, with the valence edge raised as spin–orbit coupling raises r²SCAN's. The code is our DFT code, but for the channel's lattice and spin–orbit shift and the glass's ε∞, which are VASP's.", "check_against_measurements": {"summary": "This method failed its check, against internal photoemission from one group on 12 channels and photoemission from seven groups on silicon. Between channels, a change in the insulator's conduction edge over the channel's valence edge was 0.68 eV off (root mean square), where 0.5 was allowed and predicting no change gives 0.70. A change of insulator was 0.69 eV off for electrons, against 0.64, and 0.87 for holes, against 0.92. Without silica, both were about twice as far off as predicting no change. Against internal photoemission, the conduction edges of insulators other than silica lay 0.5 eV too low on silicon, on average, and 0.5 eV too high on germanium. Barriers for holes were 0.7 eV too high on average, and Al₂O₃'s and HfO₂'s on silicon 0.9 to 2.3 eV too high. Nine of the alloy channels weren't compared, SiGe among them. The channel's gap, which the barrier for electrons subtracts, is unchecked, as are the density, the permittivity and the bonds.", "properties": {}}, "caveats": ["The potential feels no long-range field, and it sets where the ions near the interface end up, and so the interface's dipole. Melting eight pairs again in r²SCAN moved their mean barriers by up to 0.7 eV, and the standard errors leave that out.", "A stack has a gap if r²SCAN gives it over 0.3 eV at its one k-point. The others are averaged in, and the mean is unsound if they are the majority.", "By our own rule, a cell is partly crystallised if its cations' strongest Bragg peak is over half a perfect crystal's. Glassy ones have 0.15 to 0.4 of it, and some lie between.", "The hybrid's gaps of these glasses can miss those of real films by about 2 eV either way. Silica's is 9.9 eV against a measured 8.9 (Afanas'ev and Stesmans, 2000)."], "this_stack": {"electron_barrier_ev": 0.439, "hole_barrier_ev": 2.791, "r2scan_gap_at_one_k_point_ev": 0.071}, "mean_of_all_stacks": {"electron_barrier_ev": 0.832, "hole_barrier_ev": 2.399, "percent_with_a_gap": 80.0}, "partly_crystallised": true, "strongest_bragg_peak_of_the_cations": 0.596, "mean_atom_of_the_channel_faces": {"bonds_to_insulator_anions": 2.062, "bonds_to_insulator_cations": 0.0, "bonds_along_the_face": 0.0, "share_with_under_four_bonds": 0.0}, "largest_force_left_ev_angstrom": 0.147, "quench_ps": 14.1, "structure_from_learned_potential": {"lattice_angstrom": [[10.88, 0.0, 0.0], [0.0, 10.88, 0.0], [0.0, 0.0, 34.793]], "sites_fractional": [["Si", 0.0079, 0.026, 0.3922], ["Si", 0.223, 0.2265, 0.3922], ["Si", 0.9672, 0.4748, 0.3979], ["Si", 0.2503, 0.7665, 0.3861], ["Si", 0.4631, 0.9741, 0.3911], ["Si", 0.7461, 0.2801, 0.3845], ["Si", 0.4991, 0.561, 0.4112], ["Si", 0.7338, 0.7188, 0.3948], ["Si", 0.1177, 0.3761, 0.3553], ["Si", 0.3718, 0.1275, 0.3525], ["Si", 0.1113, 0.8818, 0.3508], ["Si", 0.3788, 0.6211, 0.3546], ["Si", 0.6079, 0.3955, 0.3499], ["Si", 0.8678, 0.1314, 0.3512], ["Si", 0.6209, 0.8671, 0.3553], ["Si", 0.8752, 0.62, 0.3544], ["Si", 0.9995, 0.2511, 0.3128], ["Si", 0.2475, 0.0007, 0.3127], ["Si", 0.9954, 0.7471, 0.3134], ["Si", 0.2498, 0.4974, 0.3151], ["Si", 0.5008, 0.2521, 0.3132], ["Si", 0.7463, 0.9961, 0.3143], ["Si", 0.4986, 0.7471, 0.3135], ["Si", 0.7492, 0.5004, 0.3125], ["Si", 0.125, 0.125, 0.2736], ["Si", 0.375, 0.375, 0.2736], ["Si", 0.125, 0.625, 0.2736], ["Si", 0.375, 0.875, 0.2736], ["Si", 0.625, 0.125, 0.2736], ["Si", 0.875, 0.375, 0.2736], ["Si", 0.625, 0.625, 0.2736], ["Si", 0.875, 0.875, 0.2736], ["Si", 0.0, 0.0, 0.2345], ["Si", 0.25, 0.25, 0.2345], ["Si", 0.0, 0.5, 0.2345], ["Si", 0.25, 0.75, 0.2345], ["Si", 0.5, 0.0, 0.2345], ["Si", 0.75, 0.25, 0.2345], ["Si", 0.5, 0.5, 0.2345], ["Si", 0.75, 0.75, 0.2345], ["Si", 0.125, 0.375, 0.1954], ["Si", 0.375, 0.125, 0.1954], ["Si", 0.125, 0.875, 0.1954], ["Si", 0.375, 0.625, 0.1954], ["Si", 0.625, 0.375, 0.1954], ["Si", 0.875, 0.125, 0.1954], ["Si", 0.625, 0.875, 0.1954], ["Si", 0.875, 0.625, 0.1954], ["Si", 0.0, 0.25, 0.1563], ["Si", 0.25, 0.0, 0.1563], ["Si", 0.0, 0.75, 0.1563], ["Si", 0.25, 0.5, 0.1563], ["Si", 0.5, 0.25, 0.1563], ["Si", 0.75, 0.0, 0.1563], ["Si", 0.5, 0.75, 0.1563], ["Si", 0.75, 0.5, 0.1563], ["Si", 0.125, 0.125, 0.1173], ["Si", 0.375, 0.375, 0.1173], ["Si", 0.125, 0.625, 0.1173], ["Si", 0.375, 0.875, 0.1173], ["Si", 0.625, 0.125, 0.1173], ["Si", 0.875, 0.375, 0.1173], ["Si", 0.625, 0.625, 0.1173], ["Si", 0.875, 0.875, 0.1173], ["Si", 0.9969, 0.002, 0.0783], ["Si", 0.2493, 0.25, 0.0775], ["Si", 0.0005, 0.5001, 0.0774], ["Si", 0.2485, 0.7512, 0.078], ["Si", 0.5001, 0.001, 0.0773], ["Si", 0.751, 0.2483, 0.0776], ["Si", 0.4997, 0.5016, 0.079], ["Si", 0.7516, 0.7501, 0.0792], ["Si", 0.1227, 0.3742, 0.0375], ["Si", 0.3761, 0.1261, 0.0375], ["Si", 0.1212, 0.876, 0.0397], ["Si", 0.3755, 0.6276, 0.0396], ["Si", 0.6283, 0.3788, 0.0405], ["Si", 0.8707, 0.1214, 0.0372], ["Si", 0.6325, 0.8777, 0.04], ["Si", 0.8768, 0.6289, 0.0392], ["Si", 0.0131, 0.2271, 0.9988], ["Si", 0.2249, 0.0179, 0.0009], ["Si", 0.9802, 0.7722, 0.9994], ["Si", 0.2721, 0.4823, 0.0009], ["Si", 0.4855, 0.2787, 0.0016], ["Si", 0.7682, 0.9767, 0.9961], ["Si", 0.525, 0.7354, 0.0034], ["Si", 0.7348, 0.5205, 0.0014], ["Sr", 0.0075, 0.7844, 0.4609], ["O", 0.3766, 0.072, 0.7726], ["O", 0.0384, 0.7165, 0.9604], ["Sr", 0.0173, 0.3345, 0.7451], ["Sr", 0.3504, 0.8645, 0.6605], ["O", 0.7901, 0.3234, 0.7261], ["O", 0.5566, 0.7917, 0.8299], ["O", 0.9989, 0.5419, 0.8755], ["O", 0.9933, 0.85, 0.8108], ["O", 0.2629, 0.0898, 0.6625], ["Sr", 0.357, 0.1247, 0.847], ["Sr", 0.3596, 0.8362, 0.4704], ["O", 0.2408, 0.2535, 0.8957], ["O", 0.7624, 0.5354, 0.8087], ["Sr", 0.9761, 0.7859, 0.8951], ["O", 0.6523, 0.4565, 0.8847], ["Hf", 0.1767, 0.2496, 0.6672], ["O", 0.1216, 0.1196, 0.4043], ["Sr", 0.2488, 0.4996, 0.4375], ["O", 0.8598, 0.3676, 0.4043], ["O", 0.194, 0.7164, 0.4264], ["O", 0.7772, 0.1615, 0.5903], ["O", 0.1169, 0.0973, 0.8407], ["Hf", 0.679, 0.8074, 0.6912], ["O", 0.8591, 0.3204, 0.8627], ["Sr", 0.7262, 0.9964, 0.4375], ["O", 0.1773, 0.8226, 0.7103], ["Sr", 0.5281, 0.5441, 0.8263], ["O", 0.5938, 0.991, 0.7012], ["O", 0.5351, 0.2427, 0.9597], ["Sr", 0.6528, 0.6517, 0.4854], ["O", 0.3647, 0.147, 0.5147], ["Sr", 0.994, 0.25, 0.5877], ["O", 0.2635, 0.3021, 0.7136], ["Sr", 0.481, 0.0284, 0.9425], ["Sr", 0.4955, 0.7541, 0.5795], ["O", 0.352, 0.8735, 0.399], ["O", 0.9917, 0.1088, 0.77], ["O", 0.9075, 0.4597, 0.5916], ["Sr", 0.6859, 0.5245, 0.7417], ["O", 0.7505, 0.6218, 0.6788], ["O", 0.4697, 0.4254, 0.4263], ["O", 0.7631, 0.0301, 0.8103], ["Sr", 0.1767, 0.9576, 0.7677], ["O", 0.9092, 0.9927, 0.8803], ["O", 0.0487, 0.4891, 0.6869], ["Sr", 0.5112, 0.8794, 0.7669], ["O", 0.5322, 0.8126, 0.5154], ["O", 0.451, 0.3333, 0.8346], ["O", 0.1205, 0.123, 0.9902], ["Sr", 0.0148, 0.4879, 0.9445], ["O", 0.9542, 0.9868, 0.4338], ["Hf", 0.9533, 0.0244, 0.8237], ["O", 0.7067, 0.0244, 0.9571], ["O", 0.2616, 0.9669, 0.9589], ["Sr", 0.8299, 0.2835, 0.4725], ["O", 0.0033, 0.2034, 0.6725], ["Sr", 0.1623, 0.1174, 0.4835], ["Sr", 0.5228, 0.5803, 0.6517], ["Sr", 0.6655, 0.2481, 0.8305], ["O", 0.3109, 0.7673, 0.7975], ["O", 0.4459, 0.6461, 0.4462], ["Sr", 0.103, 0.0951, 0.9139], ["O", 0.2294, 0.5293, 0.9594], ["Sr", 0.4183, 0.3708, 0.9054], ["Sr", 0.0339, 0.9694, 0.6528], ["Sr", 0.7421, 0.2546, 0.928], ["O", 0.7847, 0.6909, 0.8784], ["O", 0.9933, 0.2283, 0.518], ["O", 0.4204, 0.6346, 0.8839], ["O", 0.379, 0.3807, 0.9916], ["Sr", 0.2895, 0.123, 0.5826], ["O", 0.1983, 0.7726, 0.8756], ["Sr", 0.5412, 0.0278, 0.5297], ["Sr", 0.1047, 0.8245, 0.5622], ["Sr", 0.8627, 0.3999, 0.6643], ["O", 0.5891, 0.147, 0.8845], ["O", 0.0219, 0.7469, 0.628], ["O", 0.2624, 0.2717, 0.435], ["Sr", 0.1177, 0.6521, 0.8223], ["O", 0.4851, 0.7907, 0.9622], ["Sr", 0.2714, 0.7412, 0.9405], ["Sr", 0.8084, 0.0876, 0.7323], ["O", 0.6253, 0.6244, 0.9915], ["Hf", 0.3769, 0.7867, 0.8539], ["O", 0.4164, 0.9368, 0.8823], ["O", 0.7061, 0.7624, 0.747], ["Hf", 0.8167, 0.5037, 0.8618], ["O", 0.4711, 0.5054, 0.7584], ["O", 0.4976, 0.0095, 0.4353], ["O", 0.0769, 0.0301, 0.5867], ["Sr", 0.4292, 0.1417, 0.7118], ["O", 0.9683, 0.2649, 0.9561], ["O", 0.8761, 0.8741, 0.9852], ["Sr", 0.8144, 0.6746, 0.6038], ["O", 0.84, 0.9057, 0.6855], ["O", 0.7812, 0.7723, 0.436], ["Sr", 0.677, 0.9567, 0.8734], ["Sr", 0.1459, 0.5547, 0.6264], ["O", 0.4592, 0.9876, 0.5963], ["O", 0.6868, 0.2135, 0.4217], ["Sr", 0.6996, 0.3776, 0.567], ["Sr", 0.8802, 0.043, 0.5392], ["O", 0.6164, 0.5594, 0.5922], ["Sr", 0.4781, 0.2284, 0.4542], ["O", 0.6452, 0.6019, 0.4087], ["O", 0.1615, 0.8954, 0.4993], ["O", 0.0141, 0.5107, 0.4411], ["Sr", 0.3328, 0.3489, 0.7778], ["O", 0.7545, 0.459, 0.5067], ["O", 0.9298, 0.7287, 0.5309], ["O", 0.198, 0.3225, 0.6158], ["O", 0.1402, 0.4473, 0.7934], ["O", 0.6386, 0.8068, 0.6328], ["Sr", 0.0834, 0.3284, 0.8505], ["Sr", 0.6167, 0.646, 0.9194], ["Sr", 0.6496, 0.0291, 0.63], ["Sr", 0.3152, 0.6466, 0.7353], ["O", 0.4886, 0.7461, 0.7025], ["O", 0.3373, 0.6734, 0.6251], ["Sr", 0.9536, 0.5138, 0.522], ["Sr", 0.7768, 0.7692, 0.8092], ["O", 0.7874, 0.4764, 0.9606], ["Sr", 0.9803, 0.7091, 0.6959], ["O", 0.7212, 0.1003, 0.4974]]}, "structure_after_r2scan": {"lattice_angstrom": [[10.88, 0.0, 0.0], [0.0, 10.88, 0.0], [0.0, 0.0, 34.793]], "sites_fractional": [["Si", 0.0053, 0.0288, 0.3914], ["Si", 0.2223, 0.2269, 0.3913], ["Si", 0.9662, 0.4757, 0.3962], ["Si", 0.2482, 0.7704, 0.3855], ["Si", 0.4616, 0.9773, 0.39], ["Si", 0.745, 0.2809, 0.3827], ["Si", 0.4955, 0.5672, 0.4106], ["Si", 0.732, 0.7223, 0.3935], ["Si", 0.1171, 0.3768, 0.3546], ["Si", 0.3705, 0.1295, 0.3515], ["Si", 0.1081, 0.8843, 0.3503], ["Si", 0.3759, 0.6257, 0.3544], ["Si", 0.6052, 0.3966, 0.3487], ["Si", 0.8667, 0.133, 0.3503], ["Si", 0.6195, 0.8704, 0.3548], ["Si", 0.8733, 0.6216, 0.3536], ["Si", 0.9998, 0.2511, 0.3122], ["Si", 0.247, 0.0006, 0.3124], ["Si", 0.9952, 0.7471, 0.3129], ["Si", 0.2505, 0.4982, 0.3149], ["Si", 0.5013, 0.2516, 0.3123], ["Si", 0.7465, 0.9962, 0.3137], ["Si", 0.4986, 0.7477, 0.3133], ["Si", 0.7489, 0.4996, 0.3119], ["Si", 0.125, 0.125, 0.2736], ["Si", 0.375, 0.375, 0.2736], ["Si", 0.125, 0.625, 0.2736], ["Si", 0.375, 0.875, 0.2736], ["Si", 0.625, 0.125, 0.2736], ["Si", 0.875, 0.375, 0.2736], ["Si", 0.625, 0.625, 0.2736], ["Si", 0.875, 0.875, 0.2736], ["Si", 0.0, 0.0, 0.2345], ["Si", 0.25, 0.25, 0.2345], ["Si", 0.0, 0.5, 0.2345], ["Si", 0.25, 0.75, 0.2345], ["Si", 0.5, 0.0, 0.2345], ["Si", 0.75, 0.25, 0.2345], ["Si", 0.5, 0.5, 0.2345], ["Si", 0.75, 0.75, 0.2345], ["Si", 0.125, 0.375, 0.1954], ["Si", 0.375, 0.125, 0.1954], ["Si", 0.125, 0.875, 0.1954], ["Si", 0.375, 0.625, 0.1954], ["Si", 0.625, 0.375, 0.1954], ["Si", 0.875, 0.125, 0.1954], ["Si", 0.625, 0.875, 0.1954], ["Si", 0.875, 0.625, 0.1954], ["Si", 0.0, 0.25, 0.1563], ["Si", 0.25, 0.0, 0.1563], ["Si", 0.0, 0.75, 0.1563], ["Si", 0.25, 0.5, 0.1563], ["Si", 0.5, 0.25, 0.1563], ["Si", 0.75, 0.0, 0.1563], ["Si", 0.5, 0.75, 0.1563], ["Si", 0.75, 0.5, 0.1563], ["Si", 0.125, 0.125, 0.1173], ["Si", 0.375, 0.375, 0.1173], ["Si", 0.125, 0.625, 0.1173], ["Si", 0.375, 0.875, 0.1173], ["Si", 0.625, 0.125, 0.1173], ["Si", 0.875, 0.375, 0.1173], ["Si", 0.625, 0.625, 0.1173], ["Si", 0.875, 0.875, 0.1173], ["Si", 0.9964, 0.0028, 0.078], ["Si", 0.2505, 0.2487, 0.0777], ["Si", 0.002, 0.4992, 0.0772], ["Si", 0.2494, 0.7501, 0.078], ["Si", 0.501, 0.0007, 0.0773], ["Si", 0.7519, 0.2478, 0.0776], ["Si", 0.4996, 0.5021, 0.0791], ["Si", 0.7525, 0.7497, 0.0788], ["Si", 0.1266, 0.3737, 0.0374], ["Si", 0.3777, 0.126, 0.0373], ["Si", 0.1229, 0.8764, 0.0402], ["Si", 0.3757, 0.6268, 0.0391], ["Si", 0.6289, 0.3795, 0.0413], ["Si", 0.8716, 0.1234, 0.0359], ["Si", 0.6335, 0.8788, 0.0396], ["Si", 0.8789, 0.6282, 0.0387], ["Si", 0.0193, 0.2276, 0.9983], ["Si", 0.2269, 0.0163, 0.001], ["Si", 0.9833, 0.7748, 0.9997], ["Si", 0.2764, 0.4793, 0.9999], ["Si", 0.4889, 0.279, 0.0021], ["Si", 0.7702, 0.976, 0.9952], ["Si", 0.5263, 0.7354, 0.0035], ["Si", 0.7335, 0.52, 0.0018], ["Sr", 0.008, 0.7874, 0.4598], ["O", 0.3809, 0.0682, 0.7712], ["O", 0.0438, 0.722, 0.9605], ["Sr", 0.027, 0.3248, 0.7518], ["Sr", 0.3513, 0.8647, 0.6586], ["O", 0.8088, 0.3293, 0.7287], ["O", 0.5642, 0.7966, 0.828], ["O", 0.007, 0.5535, 0.8778], ["O", 0.0015, 0.8575, 0.8115], ["O", 0.2499, 0.1054, 0.6601], ["Sr", 0.3676, 0.1264, 0.8449], ["Sr", 0.3632, 0.8424, 0.4697], ["O", 0.2657, 0.2414, 0.896], ["O", 0.7761, 0.5444, 0.8086], ["Sr", 0.9815, 0.7931, 0.8962], ["O", 0.6609, 0.4626, 0.8824], ["Hf", 0.164, 0.2773, 0.6676], ["O", 0.12, 0.1209, 0.4036], ["Sr", 0.2463, 0.5, 0.4348], ["O", 0.8582, 0.3692, 0.4022], ["O", 0.1932, 0.7188, 0.4258], ["O", 0.7751, 0.1626, 0.5873], ["O", 0.1203, 0.1149, 0.8388], ["Hf", 0.688, 0.8115, 0.6904], ["O", 0.8741, 0.3302, 0.8615], ["Sr", 0.7223, 0.9975, 0.4374], ["O", 0.1863, 0.8204, 0.7095], ["Sr", 0.5366, 0.5489, 0.8264], ["O", 0.6009, 0.9931, 0.7001], ["O", 0.548, 0.238, 0.9618], ["Sr", 0.6528, 0.6539, 0.4839], ["O", 0.3673, 0.1549, 0.5155], ["Sr", 0.9937, 0.2529, 0.5871], ["O", 0.2511, 0.29, 0.7179], ["Sr", 0.4827, 0.0273, 0.9441], ["Sr", 0.5053, 0.7596, 0.5785], ["O", 0.3506, 0.8769, 0.3981], ["O", 0.997, 0.1022, 0.7676], ["O", 0.9108, 0.4628, 0.5899], ["Sr", 0.6977, 0.5293, 0.7422], ["O", 0.7632, 0.6248, 0.6783], ["O", 0.4667, 0.431, 0.4257], ["O", 0.7716, 0.0406, 0.8099], ["Sr", 0.1806, 0.9572, 0.7669], ["O", 0.9175, 0.0002, 0.88], ["O", 0.0759, 0.4599, 0.6806], ["Sr", 0.5171, 0.883, 0.7655], ["O", 0.5389, 0.8225, 0.5143], ["O", 0.4648, 0.3338, 0.8325], ["O", 0.1231, 0.1207, 0.989], ["Sr", 0.0111, 0.497, 0.9486], ["O", 0.9503, 0.9887, 0.4328], ["Hf", 0.9607, 0.0327, 0.8236], ["O", 0.7116, 0.0194, 0.9549], ["O", 0.2651, 0.9636, 0.9592], ["Sr", 0.8296, 0.2866, 0.4701], ["O", 0.9971, 0.2088, 0.6641], ["Sr", 0.1666, 0.124, 0.484], ["Sr", 0.5328, 0.5859, 0.6502], ["Sr", 0.6804, 0.2572, 0.8307], ["O", 0.3184, 0.7701, 0.7972], ["O", 0.4475, 0.6512, 0.4468], ["Sr", 0.1185, 0.0932, 0.9137], ["O", 0.2277, 0.5284, 0.9592], ["Sr", 0.4491, 0.353, 0.9047], ["Sr", 0.0382, 0.9855, 0.6514], ["Sr", 0.7556, 0.2504, 0.9304], ["O", 0.7904, 0.6983, 0.8784], ["O", 0.9931, 0.2381, 0.5165], ["O", 0.4287, 0.6432, 0.8825], ["O", 0.3851, 0.3806, 0.9887], ["Sr", 0.29, 0.1316, 0.5853], ["O", 0.2087, 0.7867, 0.8752], ["Sr", 0.5433, 0.037, 0.5311], ["Sr", 0.1092, 0.8311, 0.5607], ["Sr", 0.8677, 0.4013, 0.6653], ["O", 0.5991, 0.1606, 0.885], ["O", 0.0316, 0.749, 0.6264], ["O", 0.2639, 0.272, 0.4339], ["Sr", 0.1267, 0.6601, 0.8237], ["O", 0.487, 0.7908, 0.962], ["Sr", 0.2762, 0.7377, 0.9404], ["Sr", 0.8065, 0.0888, 0.7336], ["O", 0.6259, 0.6245, 0.9912], ["Hf", 0.387, 0.7944, 0.8534], ["O", 0.434, 0.9435, 0.8813], ["O", 0.7131, 0.7677, 0.7463], ["Hf", 0.8275, 0.5118, 0.8619], ["O", 0.4817, 0.5096, 0.7576], ["O", 0.4954, 0.0145, 0.4341], ["O", 0.0759, 0.035, 0.5837], ["Sr", 0.4146, 0.138, 0.7087], ["O", 0.9782, 0.2688, 0.9552], ["O", 0.8783, 0.8737, 0.9846], ["Sr", 0.8235, 0.6759, 0.6012], ["O", 0.85, 0.9069, 0.6854], ["O", 0.7811, 0.7739, 0.4348], ["Sr", 0.6839, 0.9661, 0.8748], ["Sr", 0.1558, 0.5572, 0.6216], ["O", 0.4589, 0.9892, 0.5977], ["O", 0.6856, 0.2142, 0.4199], ["Sr", 0.7016, 0.3802, 0.5654], ["Sr", 0.8813, 0.0497, 0.5366], ["O", 0.6227, 0.5655, 0.5898], ["Sr", 0.4809, 0.2337, 0.4535], ["O", 0.642, 0.6063, 0.4067], ["O", 0.1637, 0.9015, 0.4978], ["O", 0.0127, 0.5101, 0.4397], ["Sr", 0.3421, 0.3535, 0.7773], ["O", 0.7545, 0.461, 0.505], ["O", 0.9391, 0.7272, 0.5299], ["O", 0.2032, 0.3312, 0.6144], ["O", 0.1519, 0.451, 0.7967], ["O", 0.6508, 0.8107, 0.6314], ["Sr", 0.1023, 0.3417, 0.8568], ["Sr", 0.6224, 0.6485, 0.9196], ["Sr", 0.6523, 0.034, 0.6298], ["Sr", 0.3276, 0.6515, 0.7355], ["O", 0.4956, 0.7495, 0.7001], ["O", 0.3453, 0.6774, 0.6223], ["Sr", 0.9556, 0.5103, 0.5196], ["Sr", 0.7833, 0.7774, 0.8092], ["O", 0.7835, 0.4743, 0.9604], ["Sr", 0.9902, 0.7171, 0.6928], ["O", 0.7192, 0.1081, 0.4961]]}, "definitions": "The barrier for holes is the channel's valence edge less the insulator's, and that for electrons is the insulator's conduction edge less the channel's. By our own rule, the glass's valence edge passes over one filled level for every 20 anions, which in oxides usually puts it 0.2 to 0.7 eV under the highest, and with nitrogen can put it further. Its conduction edge passes over up to as many empty levels that are spread over fewer than ten atoms.", "run_times": ["r²SCAN and HSE06 on the channel's crystal in our DFT code (8 atoms): 26 s on 16 vCPUs (Intel Xeon).", "melt, quench and vibrations of the glass with PET-MAD, 6 runs (101 atoms): 1,676 to 2,300 s each on 4 vCPUs (AMD EPYC).", "r²SCAN relaxation of the glass in our DFT code, 6 runs (101 atoms): 177 to 841 s each on 16 vCPUs (AMD EPYC, Intel Xeon).", "levels of the glass in our DFT code, once with HSE06 and twice with dielectric-dependent PBE0, 6 runs (101 atoms): 343 to 784 s each on 16 vCPUs (AMD EPYC).", "melt and quench of the insulator on the channel with PET-MAD, 10 runs (213 atoms): 531 to 1,423 s each on 16 vCPUs (AMD EPYC, Intel Xeon).", "r²SCAN relaxation of the stack in our DFT code, 10 runs (213 atoms): 207 to 408 s each on 16 vCPUs (AMD EPYC, Intel Xeon)."]}